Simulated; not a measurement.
{"formula": "Ce3Ir2B2N3", "space_group": "I4/mmm", "property": "Mössbauer parameters", "of": {"nucleus": "193Ir"}, "method": {"name": "r²SCAN", "program": "dft", "known_error": "These runs use the DFT code's usual PAW data, as the ground state did."}, "notes": ["The hyperfine field rests on the calculated magnetic order, leaves out its orbital and dipolar parts, which can be as large, and isn't given as a value. It has hardly been tested at this nucleus, and may be several times off.", "Spin–orbit coupling is left out, which can move the gradients at and beside Ce and Ir. In our tests it moved some heavy elements' by next to nothing, and Bi's in Bi₂Se₃ by over half.", "The gradients are those of the magnetic state, whose order, uneven filling of the orbitals or slight distortion can give a site a gradient or an asymmetry that the structure's symmetry forbids.", "The remaining notes are on the crystal's structure and ground state.", "r²SCAN leaves the 4f electron of trivalent Ce at the Fermi level, which can make an insulator a metal. A partly filled 4f shell has several states in r²SCAN, and a calculation can end in one that is up to 0.1 eV per atom above the lowest.", "r²SCAN can give a metal moments that are too large, or that the real one lacks, and can choose the wrong order."], "structure": {"cell": {"a": 3.789, "c": 20.003}, "sites": [["Ce", "2a", 0, 0, 0], ["Ce", "4e", 0, 0, 0.3752], ["Ir", "4d", 0, 0.5, 0.25], ["B", "4e", 0, 0, 0.1943], ["N", "2b", 0, 0, 0.5], ["N", "4e", 0, 0, 0.1192]], "relaxed_in": "r²SCAN", "starting_structure": "a calculated one, made by putting other elements into a structure from the Materials Project or the Crystallography Open Database and relaxing it with the learned potential PET-OMat"}, "values": {"sites": {"Ir": {"isomer_shift_mm_per_s": 0.84, "quadrupole_splitting_mm_per_s": 8.04, "Vzz_1e21_V_per_m2": 52.2, "asymmetry": 0, "Vzz_axis": "along c", "contact_hyperfine_field_T": null}}}, "ground_state": {"method": "r²SCAN", "program": "dft", "energy_above_hull_meV_per_atom": 11, "magnetic_order": "ferromagnetic"}, "notes_on_the_results": {"notes": ["The parameters are for atoms at rest. Velocities are for the γ ray of 73 keV. The splitting has the sign of eQVzz, for the ground level's tabulated quadrupole moment Q of +751 mb (Stone, IAEA, INDC(NDS)-0833, 2021).", "At Ir the calculation gives a contact hyperfine field of −3.7 T, counted as positive along the crystal's net spin moment.", "The isomer shift is against Ir metal, from the density at the nucleus by a straight line that is fitted to the measured shifts of 7 sites. So few sites make the known error itself unsure, and five of them are complex ions, which we calculated in salts of our own choice."]}, "run_times": {"this_property": ["r²SCAN single point with electric field gradients (10 atoms, 2,700 k-points, spin-polarised): 6.1 min on 4 vCPUs (Intel Xeon).", "r²SCAN single point with electric field gradients on a coarser k-mesh as a check (10 atoms, 1,600 k-points, spin-polarised): 3.2 min on 4 vCPUs (Intel Xeon).", "Together these used 37 vCPU-minutes."]}}